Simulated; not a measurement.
{"formula": "Ce2Pd2Cd", "space_group": "P4/mbm", "property": "a calculation that gave no result", "of": {"calculation": "small strains"}, "method": {"name": "small strains, for the crystal as relaxed in r²SCAN", "program": "The DFT code for the ground state"}, "notes": ["The remaining notes are on the crystal's structure and ground state.", "r²SCAN leaves the 4f electron of trivalent Ce at the Fermi level, which can make an insulator a metal. A partly filled 4f shell has several states in r²SCAN, and a calculation can end in one that is up to 0.1 eV per atom above the lowest.", "r²SCAN can give a metal moments that are too large, or that the real one lacks, and can choose the wrong order."], "caution": "The crystal's structure or ground state is in some doubt; see the notes after the results.", "structure": {"cell": {"a": 7.815, "c": 3.902}, "sites": [["Ce", "4g", 0.1749, 0.6749, 0], ["Pd", "4h", 0.3713, 0.8713, 0.5], ["Cd", "2b", 0, 0, 0.5]], "relaxed_in": "r²SCAN", "starting_structure": "a calculated one from the Materials Project"}, "ground_state": {"method": "r²SCAN", "program": "dft", "energy_above_hull_meV_per_atom": 0, "magnetic_order": "antiferromagnetic", "kind_of_order_is_decided_in_this_method": false}, "notes_on_the_results": {"notes": ["A strained cell's electrons did not reach self-consistency.", "The remaining notes are on the crystal's structure and ground state.", "The magnetic order is undecided, since the lowest states are too close to rank with confidence.", "A distortion to a lower symmetry strains the crystal by up to 0.3%, which is averaged out in the structure that is given."]}, "run_times": {"this_calculation": ["r²SCAN relaxation in a fixed cell for the elastic constants, with its SCF unconverged, 16 runs (20 atoms, 7×7×7 k-mesh, spin-polarised): 32 to 68 min each on 16 vCPUs (AMD EPYC), summing to 12 h."]}}